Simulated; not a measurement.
{"formula": "CsGeON", "space_group": "Pca2_1", "property": "relaxed structure and formation energy", "method": {"name": "r²SCAN", "program": "dft", "known_error": "On compounds other than oxides and halides in our tests, it missed measured formation enthalpies by 0.06 eV per atom and volumes by 1.6% on average. Its competing phases and elements may have used any of our builds. Put on one zero, their energies agreed within 0.13 meV per atom in nine of ten, but about one magnetic run in fifty ended in another state."}, "notes": ["A learned potential took the relaxation's first steps, and DFT finished it. No distortion of lower symmetry was looked for, except any that an order of spins or orbitals brings, so the crystal may be unstable against one.", "The hull is built from a list of measured and predicted phases of these elements, in the same method. Most of those were relaxed by a learned potential and then loosely by DFT, which in a few left the potential's cell as it was.", "The formation energy is relative to bcc Cs, diamond Ge, O₂ molecules and N₂ molecules.", "Our list of phases has no other structure of this formula, so none was compared.", "The gap in r²SCAN is typically 20 to 30% too narrow, by our tests."], "values": {"formation_energy_eV_per_atom": -1.089, "energy_above_hull_meV_per_atom": 0, "cohesive_energy_eV_per_atom": 4.14, "band_gap_eV": 3.28, "gap_is_direct": false, "least_direct_gap_eV": 3.3, "density_g_per_cm3": 5.27, "volume_Å3_per_atom": 18.55, "magnetic_order": "none", "dimensions_of_bonding": 3, "is_polar": true, "nearest_neighbours_Å": {"Ge–O": 1.74, "Ge–N": 1.86, "Cs–O": 2.83}, "neighbours": {"Cs": "5 O (4 at 2.83 to 3.14 and 1 at 3.77 Å), 1 N at 3.22 Å, 2 Ge at 3.62 and 3.66 Å and 2 Cs at 3.72 Å", "Ge": "1 O at 1.74 Å and 3 N (1 at 1.86 and 2 at 1.88 Å) [GeON₃ tetrahedron, angles 106 to 113°]", "O": "1 Ge at 1.74 Å and 5 Cs (4 at 2.83 to 3.14 and 1 at 3.77 Å)", "N": "3 Ge (1 at 1.86 and 2 at 1.88 Å) and 1 Cs at 3.22 Å"}, "shortest_distances_of_other_pairs_Å": {"Ge–Ge": 3.22}, "lowest_mixture_of_other_formulas": [{"formula": "Cs6Ge2O7", "space_group": "P2_1/c", "share_of_atoms": 0.536, "formation_energy_eV_per_atom": -1.828, "structure_is_from": "the Materials Project"}, {"formula": "Ge3N4", "space_group": "P6_3/m", "share_of_atoms": 0.375, "formation_energy_eV_per_atom": -0.164, "structure_is_from": "the Materials Project"}, {"formula": "CsN2", "space_group": "Immm", "share_of_atoms": 0.054, "formation_energy_eV_per_atom": -0.231, "structure_is_from": "our own calculations"}, {"formula": "CsGe", "space_group": "P-43n", "share_of_atoms": 0.036, "formation_energy_eV_per_atom": -0.318, "structure_is_from": "the Materials Project"}], "energy_above_that_mixture_meV_per_atom": -24}, "structure": {"cell": {"a": 5.871, "b": 9.493, "c": 5.325}, "sites": [["Cs", "4a", 0.0292, 0.1525, 0], ["Ge", "4a", 0.0958, 0.5762, 0.0309], ["O", "4a", 0.0427, 0.7553, 0.9987], ["N", "4a", 0.1285, 0.5304, 0.3726]], "relaxed_in": "r²SCAN", "before_relaxation": {"source": "a guess, made by putting other elements into another crystal's structure, and relaxing or resizing it with learned potentials", "space_group": "Pca2_1", "cell": {"a": 5.865, "b": 9.444, "c": 5.335}, "sites": [["Cs", "4a", 0.0304, 0.1532, 0], ["Ge", "4a", 0.0959, 0.5765, 0.0295], ["O", "4a", 0.0433, 0.7566, 0.9985], ["N", "4a", 0.1278, 0.531, 0.3712]]}}, "notes_on_the_results": {"notes": ["Through its 1 O and 3 N, Ge shares corners with 6 Ge (Ge–N–Ge 118 to 122°). That count leaves out Cs.", "The strongest bonds, judged by their lengths, form a three-dimensional network, which would be layers without the Cs–O bonds of 3.77 Å or more.", "The relaxed crystal is itself among the listed phases, one built by analogy with a form of KGeON.", "No moments survive from a start with parallel spins.", "The band gap is indirect, from a point near k = (0.1, 0.5, 0.02) to Γ. The least direct gap lies at Γ. Here k is in the reciprocal axes of the conventional cell."]}, "run_times": {"relaxation_and_ground_state": ["The learned potential PET-MAD, first guess at the structure, which DFT may not use (16 atoms): 16 s on 4 vCPUs (AMD EPYC).", "r²SCAN single point, 2 runs (16 atoms): 31 s (36 k-points, spin-polarised) and 39 s (144 k-points) on 4 vCPUs (Intel Xeon).", "r²SCAN relaxation (16 atoms, 36 k-points, 5 steps): 18 s on 4 vCPUs (Intel Xeon).", "r²SCAN single point with band energies (16 atoms, 36 k-points, bands at 73 k-points): 15 s on 16 vCPUs (Intel Xeon).", "r²SCAN single point with band energies, 2 runs (16 atoms, 36 k-points): 21 s (bands at 10 k-points) and 25 s (bands at 14 k-points) on 4 vCPUs (Intel Xeon).", "Together these used 14 vCPU-minutes."]}}